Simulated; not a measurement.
{"formula": "CaCu2As2", "space_group": "I4/mmm", "property": "Bader charges", "method": {"name": "r²SCAN, with Bader's analysis of the density", "program": "our DFT code", "known_error": "In our tests on over 100 crystals, our DFT code's and VASP's mean charges of an element differed by 0.01 e in the median, and by about 0.3 e at most, in perchlorates, where our DFT code's match a calculation with all the electrons."}, "notes": ["A Bader charge is not an oxidation state: in a salt it's usually smaller, and in an alloy it also counts how the atoms share the space.", "Our own script averages the atoms' charges, and gives any maximum of the density on a bond between two like atoms of a non-metal or metalloid to those atoms.", "Electrons between the atoms, as in an electride, count as an atom's unless the density has a maximum there."], "caution": "The crystal's structure or ground state is in some doubt; see the notes after the results.", "values": {"mean_charges_e": {"Ca": 1.45, "Cu": 0.12, "As": -0.85}, "mean_basin_volumes_Å3": {"Ca": 13.9, "Cu": 14.0, "As": 23.6}}, "structure": {"cell": {"a": 4.08, "c": 10.71}, "sites": [["Ca", "2a", 0, 0, 0], ["Cu", "4d", 0, 0.5, 0.25], ["As", "4e", 0, 0, 0.3761]], "relaxed_in": "r²SCAN", "starting_structure": "a calculated one from the Materials Project"}, "ground_state": {"method": "r²SCAN", "program": "our DFT code", "energy_above_hull_meV_per_atom": 28, "magnetic_order": "none"}, "notes_on_the_results": {"notes": ["The remaining notes are on the crystal's structure and ground state.", "Another structure of this formula, one from Alexandria in space group P4/nmm, lies 18 meV per atom below the crystal."]}, "run_times": {"this_property": ["Our DFT code, r²SCAN single point with Bader charges (5 atoms, 972 k-points): 14 s on 4 vCPUs (Intel Xeon)."]}}